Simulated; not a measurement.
{"formula": "Fe2Pt9Ag", "space_group": "P4/mmm", "property": "plasma frequency and Fermi velocity", "method": {"name": "r²SCAN", "program": "The DFT code and BoltzTraP2 26.3.1", "known_error": "In our tests on 28 metals, its plasma frequencies missed the measured ones by 13% in the median and were mostly too high, most of all in the magnets Fe and FeSn, at 1.7 and 2.6 times the measured."}, "notes": ["BoltzTraP2 interpolated the bands from 5000 irreducible k-points. The sums over the Fermi surface are at 300 K, without spin–orbit coupling. The plasma frequency is Drude's, unscreened. All electrons are taken to have one mean free path λ, which isn't calculated. Correlations that make electrons heavier are left out.", "These are the figures of the magnetic order that is given, and can change much with that order.", "The remaining notes are on the crystal's structure and ground state.", "r²SCAN puts the magnetic metals Cr, Fe and Co too low in energy beside many of their compounds, so one that has been made can seem unstable, most of all where that element is among its competing phases.", "r²SCAN can give a metal moments that are too large, or that the real one lacks, and can choose the wrong order."], "structure": {"cell": {"a": 3.918, "c": 11.723}, "sites": [["Fe", "2g", 0, 0, 0.3314], ["Pt", "1c", 0.5, 0.5, 0], ["Pt", "2e", 0, 0.5, 0.5], ["Pt", "2h", 0.5, 0.5, 0.3375], ["Pt", "4i", 0, 0.5, 0.1756], ["Ag", "1a", 0, 0, 0]], "relaxed_in": "r²SCAN", "starting_structure": "a calculated one from the Alexandria database"}, "values": {"plasma_frequency_eV": 5.14, "rms_fermi_velocity_1e5_m_per_s": 4.6, "resistivity_times_mean_free_path_1e-16_ohm_m2": 10.1, "lowest_plasma_frequency_eV": 4.69, "highest_plasma_frequency_eV": 5.34, "resistivity_times_mean_free_path_along_best_axis_1e-16_ohm_m2": 9.16, "resistivity_times_mean_free_path_along_worst_axis_1e-16_ohm_m2": 12.6, "spin_polarisation_of_current_percent": 29}, "ground_state": {"method": "r²SCAN", "program": "dft", "energy_above_hull_meV_per_atom": 20, "magnetic_order": "ferromagnetic"}, "notes_on_the_results": {"notes": ["The plasma frequency is 5.34 eV in the ab plane and 4.69 along c, with a root mean square of 5.14.", "The resistivity times λ is 9.16 × 10⁻¹⁶ Ω m² in the ab plane and 12.6 along c, with a harmonic mean of 10.1.", "The mean plasma frequency is 4.13 eV for the majority spin and 3.05 eV for the minority spin, which add in squares. In these sums the two spins have 0.34 and 0.38 states per eV and atom, with root-mean-square velocities of 5.39 and 3.76 × 10⁵ m/s. With one relaxation time, the current's spin polarisation is 29%, in favour of the majority spin."]}, "run_times": {"this_property": ["r²SCAN single point with band energies, 32 runs (12 atoms, 648 k-points, spin-polarised): from 23 s (bands at 56 k-points) to 2.5 min (bands at 320 k-points) on 16 vCPUs, summing to 22 min.", "BoltzTraP2, band interpolation and Boltzmann transport, 5 runs (12 atoms): from 12 s (22 bands, 56 irreducible k-points) to 52 s (23 bands, 1,800 irreducible k-points) on 4 vCPUs (AMD EPYC), summing to 2.2 min.", "BoltzTraP2, band interpolation and Boltzmann transport (12 atoms, 23 bands, 5,000 irreducible k-points): 2.6 min on 32 vCPUs (AMD EPYC).", "Together these used 7.5 vCPU-hours."]}}